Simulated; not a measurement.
{"formula": "K3Sm2ErTe6", "space_group": "C2/m", "property": "effective masses", "method": {"name": "r²SCAN+rVV10 without spin–orbit coupling or phonons, as the bare bands' conductivity masses, averaged over each edge's carriers at 300 K", "program": "Our DFT code and BoltzTraP2 26.3.1", "known_error": "We have no test with 4f electrons in the core, and in our tests against HSE06 with spin–orbit coupling, r²SCAN's mean masses were 8% off for the electrons of 12 semiconductors and 13% off for the holes of nine, which were mostly too light."}, "notes": ["A carrier's mass is the harmonic mean over directions.", "The distance to the next band is the least at one k-point, among the states within 0.1 eV of the edge.", "Spin–orbit coupling on its heavy atoms can change the masses markedly.", "Real 4f levels, which are left out, can lie within the gap, and then take the place of a band edge.", "Coordinates of k are in the reciprocal axes of the conventional cell.", "The remaining notes are on the crystal's structure and ground state.", "Sm and Er are calculated as trivalent, with their 4f electrons held in the core, so those moments and levels are left out. Their PAW files are pslibrary's, regenerated with an added f projector that was set by agreement with VASP.", "Sm's empty 4f level may really lie below the conduction band, and narrow the gap.", "The gap in r²SCAN+rVV10 is typically 20 to 30% too narrow, by our tests.", "With spin–orbit coupling a gap in r²SCAN+rVV10 is usually too narrow, so it needn't be nearer the real one than the gap without.", "The ground state's values with spin–orbit coupling are our DFT code's without it, plus the changes that VASP finds in r²SCAN, since our DFT code can't add it with our PAW files that hold 4f electrons in the core."], "caution": "The crystal's structure or ground state is in some doubt; see the notes after the results.", "values": {"electron_mass_mₑ": 0.48, "electron_masses_by_direction_mₑ": {"along a": 0.41, "along b": 0.41, "normal to the ab plane": 0.73}, "electron_density_of_states_mass_mₑ": 1.3, "effective_density_of_conduction_states_at_300_K_per_cm3": 3.9e+19, "conduction_bottom_at": "zone-boundary point k = (0, 1, 0)", "distance_to_the_next_conduction_band_eV": 0.22, "hole_mass_mₑ": 0.52, "hole_masses_by_direction_mₑ": {"along b": 0.38, "along a": 0.38, "normal to the ab plane": 2.2}, "hole_density_of_states_mass_mₑ": 0.99, "effective_density_of_valence_states_at_300_K_per_cm3": 2.5e+19, "valence_top_at": "Γ", "distance_to_the_next_valence_band_eV": 0.0}, "structure": {"cell": {"a": 7.784, "b": 13.483, "c": 8.509, "beta": 107.76}, "sites": [["K", "2a", 0, 0, 0], ["K", "4g", 0, 0.3311, 0], ["Sm", "4h", 0, 0.1663, 0.5], ["Er", "2d", 0, 0.5, 0.5], ["Te", "4i", 0.2448, 0, 0.7141], ["Te", "8j", 0.2344, 0.3366, 0.7133]], "relaxed_in": "r²SCAN+rVV10", "starting_structure": "a calculated one from the Alexandria database"}, "ground_state": {"method": "r²SCAN+rVV10", "program": "our DFT code", "energy_above_hull_meV_per_atom": 2, "magnetic_order_without_4f_moments": "none"}, "notes_on_the_results": {"notes": ["Two bands meet at the valence top, to within 5 meV.", "The remaining notes are on the crystal's structure and ground state.", "The ground state's band edges weren't searched for again with spin–orbit coupling, so its gap with that may be too wide."]}, "run_times": {"this_property": ["Our DFT code, r²SCAN+rVV10 single point with band energies, 6 runs (12 atoms, 3×3×3 k-mesh): from 12 s (bands at 46 k-points) to 36 s (bands at 282 k-points) on 16 vCPUs (Intel Xeon), summing to 2.5 min.", "BoltzTraP2, band interpolation and Boltzmann transport (12 atoms, 6 bands, 723 irreducible k-points): 30 s on 4 vCPUs (Intel Xeon).", "Together these used 43 vCPU-minutes."]}}